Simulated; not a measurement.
{"formula": "CdS", "space_group": "P6_3mc", "property": "the gap and the moments in a hybrid functional", "method": {"name": "a hybrid functional, starting from the crystal as relaxed in r²SCAN+rVV10", "program": "dft", "settings": {"hybrid": "r2SCAN0"}, "run_in": "r²SCAN0", "as_run": ["The DFT code calculated the crystal as relaxed in r²SCAN+rVV10, with no atom moved, in r²SCAN0, which has 25% exact exchange at every range, with the rest of exchange and correlation from r²SCAN."], "in_general": "Bands and any moments are made self-consistent in the hybrid from the ground state's magnetic order, with atoms held and without spin–orbit coupling. The less a crystal screens, the more exact exchange it needs. In our tests against 125 nonmagnetic solids' measured gaps, HSE06 was mostly nearer where PBE0 gave under 5 eV, which averaged 0.5 too wide. PBE0 was nearer above. Beyond 6.5 eV both fell short. The DFT code gives the levels and the moments, and our own scripts find the band edges among them."}, "notes": ["The DFT code calculated the crystal as relaxed in r²SCAN+rVV10, with no atom moved, in r²SCAN0, which has 25% exact exchange at every range, with the rest of exchange and correlation from r²SCAN."], "values": {"band_gap_by_r²SCAN0_in_eV": 3.15}, "structure": {"cell": {"a": 4.146, "c": 6.731}, "sites": [["Cd", "2b", "1/3", "2/3", 0], ["S", "2b", "1/3", "2/3", 0.3773]], "relaxed_in": "r²SCAN+rVV10", "starting_structure": "a measured one from the Crystallography Open Database"}, "notes_on_the_results": {"notes": ["Band gap (r²SCAN0): 3.15 eV, direct, at Γ. r²SCAN+rVV10's own gap is 1.61 eV, and direct."]}, "run_times": {"this_calculation": ["r²SCAN0 single point (4 atoms, 144 k-points): 8 s on 16 vCPUs (Intel Xeon)."]}}